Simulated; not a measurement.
{"formula": "CsTa4S8", "space_group": "R-3m", "property": "orbital make-up of the electronic states", "method": {"name": "r²SCAN+rVV10, with Löwdin's projections of the states", "program": "our DFT code", "known_error": "In our tests on 61 crystals, our DFT code and VASP agreed within 0.05 eV on a centre and 1 point on a share nine times in ten, but another choice of orbitals often changes a share by 10 to 60% of itself, and typically moves a centre by 0.1 eV, or by 0.3 for an early metal's d and 0.7 for a metal's p."}, "notes": ["Our DFT code projects the states on free atoms' orbitals, made orthogonal by Löwdin's method, and our own script averages over energy, so counts and shares are approximate.", "A shell's centre is the mean energy of the middle 80% of its filled states, over all its element's atoms, and its marks are the means around their 10% and 90% points. Its count includes its share of the bonds, so a formally empty shell has one too.", "Energies are from the Fermi level, and states are counted down to −17 eV. A shell may have gaps between its marks, so its centre is a mean and needn't be a level. Weight in a distant band can pull a mark far out, and the centre too.", "Densities of states are of both spins, and are converged to about 5%, except beside narrow peaks and in dips. Those at the Fermi level are averaged over about 0.1 eV, so beside a steep edge they take in its tail.", "The empty d shell of Cs isn't projected on, though those of Ca, Sr and Ba are. So the other atoms' figures take in part of that weight, and can read up to about a fifth higher than they would beside one of those three.", "The rest of the states lies in shells that aren't named, such as most elements' outer s, or in no orbital, as between the atoms. Most metals' empty p shells aren't projected on, so their neighbours' counts and shares take in part of that weight.", "These states are calculated without spin–orbit coupling, which would split Cs 5p and Ta 5d."], "values": {"filled_shells": {"Cs 5p": {"electrons_per_atom": 6.0, "centre_eV": -9.43, "lower_mark_eV": -9.5, "upper_mark_eV": -9.2}, "Ta 5d": {"electrons_per_atom": 3.8, "centre_eV": null, "lower_mark_eV": null, "upper_mark_eV": -0.4}, "S 3p": {"electrons_per_atom": 4.5, "centre_eV": -4.3, "lower_mark_eV": -6.2, "upper_mark_eV": -2.4}}, "states_at_the_fermi_level_per_eV_per_atom": 0.58, "mean_states_per_eV_per_atom_in_ranges_from_the_fermi_level": {"−1.5 to 0 eV": 0.27, "−0.3 to 0 eV": 0.41, "0 to 0.3 eV": 0.51, "0 to 1.5 eV": 0.45}, "shares_at_the_fermi_level_percent": {"Ta 5d": 74, "S 3p": 20, "the rest": 6}, "states_at_the_fermi_level_per_eV_per_atom_of_its_element": {"Ta 5d": 1.39, "S 3p": 0.19}}, "structure": {"cell": {"a": 6.752, "c": 26.27}, "sites": [["Cs", "3a", 0, 0, 0], ["Ta", "3b", 0, 0, 0.5], ["Ta", "9d", 0.5, 0, 0.5], ["S", "6c", 0, 0, 0.2248], ["S", "18h", 0.1658, 0.8342, 0.5578]], "relaxed_in": "r²SCAN+rVV10", "starting_structure": "a calculated one from the Alexandria database"}, "ground_state": {"method": "r²SCAN+rVV10", "program": "our DFT code", "energy_above_hull_meV_per_atom": 92, "magnetic_order": "none"}, "notes_on_the_results": {"notes": ["Part of Ta 5d lies far down, among the s bands, which pull its lower mark down to −10.7 eV, and can pull its centre too, which comes out at −4.23 eV, so neither is given as a value.", "Within 1.5 eV of the Fermi level the density of states, per eV and atom and averaged over about 0.1 eV, is highest (0.62) at +0.05 eV. Within 1.5 eV of the Fermi level it is lowest (0.068) at −1.45 eV."]}, "run_times": {"this_property": ["Our DFT code, r²SCAN+rVV10 single point with density of states (13 atoms, 6×6×6 k-mesh, 12×12×12 k-mesh for the density of states): 32 s on 16 vCPUs (Intel Xeon)."]}}